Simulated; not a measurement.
{"series": "The resistance of grain boundaries in Ti (hcp): symmetric tilt about [1-100]", "what_changes": "the tilt angle, which is 0° on (0001). A member keeps its usual name, which may be another description of the same boundary.", "about": "These values are gathered from the members' own records, and the series may have further members that aren't given here. A pair of members is compared in the methods that have both. The methods disagree on it if two put it in opposite orders, each by more than any stated margin, and it's otherwise too close to tell if one is within that margin. Signs are counted likewise. A percentage is null where the mean size is within the margin. Agreement between methods doesn't show that they're right.", "quantities": [{"quantity": "the specific resistance at 300 K, in fΩ m²", "methods_and_checks": [{"for": ["(11-27)[1-100] symmetric tilt boundary, at 49°", "(11-25)[1-100] symmetric tilt boundary, at 65°", "(11-23)[1-100] symmetric tilt boundary, at 93°", "(22-43)[1-100] symmetric tilt boundary, at 129°", "(22-41)[1-100] symmetric tilt boundary, at 162°"], "about": "Landauer transmission from plane-wave DFT, in r²SCAN, PBEsol and LDA, across one flat, ordered boundary that r²SCAN relaxed from potentials' proposals. The resistance leaves out the perfect crystals' ballistic one. This method missed its lab check. As a share of what measured polycrystals show for each boundary crossed, which is itself uncertain by up to twofold, the median resistance of clean coincidence boundaries was about 90% in Al, 20% in Cu and 20% in Ni. Against less certain measurements it was about 50% in Au and 80% in Mo. Aluminium's coherent twin resisted 9 times as much as in its one measurement, in each of two programs. Earlier studies by this method missed too, as real boundaries in bulk metals resisted more than the calculated ones."}, {"for": ["(11-26)[1-100] symmetric tilt boundary, at 56°", "(11-24)[1-100] symmetric tilt boundary, at 77°", "(11-21)[1-100] symmetric tilt boundary, at 145°"], "about": "Landauer transmission from plane-wave DFT, in r²SCAN, PBEsol and LAK (the meta-GGA of Lebeda, Aschebrock and Kümmel), across one flat, ordered boundary that r²SCAN relaxed from potentials' proposals. The resistance leaves out the perfect crystals' ballistic one. This method missed its lab check. As a share of what measured polycrystals show for each boundary crossed, which is itself uncertain by up to twofold, the median resistance of clean coincidence boundaries was about 90% in Al, 20% in Cu and 20% in Ni. Against less certain measurements it was about 50% in Au and 80% in Mo. Aluminium's coherent twin resisted 9 times as much as in its one measurement, in each of two programs. Earlier studies by this method missed too, as real boundaries in bulk metals resisted more than the calculated ones."}], "members": [{"member": "(11-27)[1-100] symmetric tilt boundary, at 49°", "note": "A lower candidate was set aside, since its grains had distorted to their middles or its relaxation hadn't ended. The bicrystal in which it was searched was distorted even in its grains' middles, so thicker grains may have another form. In r²SCAN: a crystal's potential in the slab strays from its bulk's by over 0.15 eV somewhere, so the slab may be too short. In r²SCAN: the program warned of bulk lead scf. In PBEsol and LDA: the program warned of lost moment.", "PBEsol": 3.29, "LDA": 3.26}, {"member": "(11-26)[1-100] symmetric tilt boundary, at 56°", "note": "Few or none of the search's random starts led straight to this form, so a lower one may well exist.", "r²SCAN": 1.54, "PBEsol": 1.52, "LAK": 1.61}, {"member": "(11-25)[1-100] symmetric tilt boundary, at 65°", "note": "Few or none of the search's random starts led straight to this form, so a lower one may well exist. The bicrystal in which it was searched was distorted even in its grains' middles, so thicker grains may have another form. In PBEsol and LDA: the program warned of lost moment.", "r²SCAN": 3.93, "PBEsol": 3.52, "LDA": 3.45}, {"member": "(11-24)[1-100] symmetric tilt boundary, at 77°", "note": "An atom moved by 0.5 Å in the last relaxation, so this form differs from the bicrystal's.", "r²SCAN": 7.55, "PBEsol": 6.88, "LAK": 7.79}, {"member": "(11-23)[1-100] symmetric tilt boundary, at 93°", "note": "The bicrystal in which it was searched was distorted even in its grains' middles, so thicker grains may have another form. In PBEsol and LDA: the program warned of lost moment.", "r²SCAN": 4.8, "PBEsol": 4.47, "LDA": 4.15}, {"member": "(22-43)[1-100] symmetric tilt boundary, at 129°", "note": "In r²SCAN, PBEsol and LDA: the program warned of uncompensated moments. In PBEsol and LDA: the program warned of lost moment.", "r²SCAN": 3.27, "PBEsol": 2.6, "LDA": 2.49}, {"member": "(11-21)[1-100] symmetric tilt boundary, at 145°", "note": "Few or none of the search's random starts led straight to this form, so a lower one may well exist.", "r²SCAN": 2.25, "PBEsol": 1.94, "LAK": 2.55}, {"member": "(22-41)[1-100] symmetric tilt boundary, at 162°", "note": "In PBEsol and LDA: the program warned of lost moment.", "r²SCAN": 1.29, "PBEsol": 0.912, "LDA": 0.939}]}]}